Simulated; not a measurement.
{"formula": "InCrS2", "space_group": "Cm", "property": "orbital make-up of the electronic states", "method": {"name": "r²SCAN, with Löwdin's projections of the states", "program": "our DFT code", "known_error": "In our tests on 61 crystals, our DFT code and VASP agreed within 0.05 eV on a centre and 1 point on a share nine times in ten, but another choice of orbitals often changes a share by 10 to 60% of itself, and typically moves a centre by 0.1 eV, or by 0.3 for an early metal's d and 0.7 for a metal's p."}, "notes": ["Our DFT code projects the states on free atoms' orbitals, made orthogonal by Löwdin's method, and our own script averages over energy, so counts and shares are approximate.", "A shell's centre is the mean energy of the middle 80% of its filled states, over all its element's atoms, and its marks are the means around their 10% and 90% points. Its count includes its share of the bonds, so a formally empty shell has one too.", "Energies are from the valence-band top, and states are counted down to −17 eV. A shell may have gaps between its marks, so its centre is a mean and needn't be a level. Weight in a distant band can pull a mark far out, and the centre too.", "The shares of the highest filled and the lowest empty state are means over any states that are degenerate with them. Those within 0.3 eV can differ, since a flatter band nearby can outweigh that state.", "The rest of the states lies in shells that aren't named, such as most elements' outer s, or in no orbital, as between the atoms. Most metals' empty p shells aren't projected on, so their neighbours' counts and shares take in part of that weight.", "These states are calculated without spin–orbit coupling, which would split In 5p.", "The remaining notes are on the crystal's structure and ground state.", "r²SCAN can choose the wrong magnetic order, or give one to a crystal that really has none."], "caution": "The crystal's structure or ground state is in some doubt; see the notes after the results.", "values": {"filled_shells": {"In 5s": {"electrons_per_atom": 1.6, "centre_eV": -3.38, "lower_mark_eV": -6.5, "upper_mark_eV": -0.6}, "In 5p": {"electrons_per_atom": 1.2, "centre_eV": null, "lower_mark_eV": null, "upper_mark_eV": -0.7}, "Cr 3d": {"electrons_per_atom": 4.7, "centre_eV": -2.14, "lower_mark_eV": -5.4, "upper_mark_eV": -0.6}, "S 3p": {"electrons_per_atom": 4.7, "centre_eV": -2.97, "lower_mark_eV": -5.3, "upper_mark_eV": -0.8}}, "shares_within_0.3_eV_of_the_valence_band_top_percent": {"S 3p": 58, "Cr 3d": 24, "In 5s": 9, "In 5p": 6, "the rest": 2}, "shares_within_0.3_eV_of_the_conduction_band_bottom_percent": {"In 5p": 53, "Cr 3d": 23, "S 3p": 11, "In 5s": 3, "the rest": 10}, "shares_of_the_highest_filled_state_percent": {"S 3p": 54, "Cr 3d": 37, "In 5p": 5, "In 5s": 2, "the rest": 3}, "shares_of_the_lowest_empty_state_percent": {"In 5p": 53, "Cr 3d": 22, "S 3p": 10, "In 5s": 4, "the rest": 12}}, "structure": {"cell": {"a": 16.501, "b": 3.536, "c": 5.983, "beta": 96.98}, "sites": [["In", "2a", 0, 0, 0], ["In", "2a", 0.4068, 0, 0.5114], ["Cr", "2a", 0.2019, 0, 0.4329], ["Cr", "2a", 0.7093, 0, 0.9579], ["S", "2a", 0.1309, 0, 0.7614], ["S", "2a", 0.2907, 0, 0.1429], ["S", "2a", 0.6199, 0, 0.2478], ["S", "2a", 0.7835, 0, 0.6324]], "relaxed_in": "r²SCAN", "starting_structure": "a calculated one from the Alexandria database"}, "ground_state": {"method": "r²SCAN", "program": "our DFT code", "energy_above_hull_meV_per_atom": 32, "magnetic_order": "antiferromagnetic"}, "notes_on_the_results": {"notes": ["Part of In 5p lies far down, among the s bands, which pull its lower mark down to −12.8 eV, and can pull its centre too, which comes out at −4.17 eV, so neither is given as a value.", "The remaining notes are on the crystal's structure and ground state.", "The crystal's relaxation began in space group R3m with 4 atoms in the primitive cell, and didn't keep that symmetry.", "Against the structure on which the magnetic orders were first compared, the lowest one's relaxation strains the crystal by up to 1.2% and shifts atoms by up to 0.80 Å.", "Without a U, the gap in r²SCAN of a compound with moments on an open d shell can be several times too narrow."]}, "run_times": {"this_property": ["Our DFT code, r²SCAN single point with density of states (16 atoms, 147 k-points, 1,280-point k-mesh for the density of states, spin-polarised): 2.5 min on 16 vCPUs (AMD EPYC)."]}}